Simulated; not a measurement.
{"formula": "BaRuCl6", "space_group": "C2/c", "property": "magnetic ordering temperature, exchange couplings and magnons", "method": {"name": "r²SCAN+rVV10 fit to collinear orders' energies, with a classical Monte Carlo", "program": "The DFT code and UppASD 6.0.2", "known_error": "On insulators in our tests, it came within a quarter of the measured ordering temperature for 8 of 17, and was mostly too high."}, "notes": ["The couplings are from the energies of collinear orders, with the relaxed crystal held. 14 runs were made, in cells of up to 32 atoms. The k-meshes have 24 to 48 points.", "The magnons are from linear spin-wave theory without anisotropy.", "The Curie–Weiss temperature is much rougher than an ordering temperature, and can have the wrong sign where couplings compete.", "A coupling's neighbours are the number of such pairs that an atom of its first site has, on average.", "With the same couplings, quantum spins S would have mean-field and Curie–Weiss temperatures (S + 1)/S times as large as these classical ones.", "The remaining notes are on the crystal's structure and ground state.", "Without a U, the gap in r²SCAN+rVV10 of a compound with moments on an open d shell can be several times too narrow.", "r²SCAN+rVV10 can choose the wrong magnetic order, or give one to a crystal that really has none."], "caution": "The crystal's structure or ground state is in some doubt; see the notes after the results.", "values": {"neel_temperature_K": 29, "mean_field_temperature_K": 41, "curie_weiss_temperature_K": -36, "model_keeps_the_order": true, "magnon_bandwidth_meV": 12, "fastest_magnon_speed_km_per_s": 7.2, "slowest_magnon_speed_km_per_s": 4.0, "mean_spins_with_what_they_induce_μB": {"Ru": 2.0}, "chief_couplings": [{"pair": "Ru–Ru", "distance_Å": 6.34, "neighbours": 2, "spins": "opposed", "J_meV": -2.86}, {"pair": "Ru–Ru", "distance_Å": 6.34, "neighbours": 2, "spins": "opposed", "J_meV": -1.06}, {"pair": "Ru–Ru", "distance_Å": 6.79, "neighbours": 4, "spins": "parallel", "J_meV": 0.2}, {"pair": "Ru–Ru", "distance_Å": 6.88, "neighbours": 2, "spins": "opposed", "J_meV": -0.99}, {"pair": "Ru–Ru", "distance_Å": 7.37, "neighbours": 2, "spins": "opposed", "J_meV": -0.07}, {"pair": "Ru–Ru", "distance_Å": 8.42, "neighbours": 2, "spins": "parallel", "J_meV": -0.04}]}, "structure": {"cell": {"a": 9.469, "b": 8.425, "c": 10.656, "beta": 93.96}, "sites": [["Ba", "4e", 0, 0.5174, 0.25], ["Ru", "4c", 0.25, 0.25, 0], ["Cl", "8f", 0.0246, 0.1795, 0.9282], ["Cl", "8f", 0.186, 0.4802, 0.5075], ["Cl", "8f", 0.1932, 0.2096, 0.2102]], "relaxed_in": "r²SCAN+rVV10", "starting_structure": "a calculated one from the Alexandria database"}, "ground_state": {"method": "r²SCAN+rVV10", "program": "dft", "energy_above_hull_meV_per_atom": 0, "magnetic_order": "antiferromagnetic"}, "notes_on_the_results": {"notes": ["They are fitted to E = −Σ J e·e over pairs of unit vectors, so a positive J favours parallel spins. There are 6 couplings, out to 8.4 Å, which take in those of longer bonds. The fit misses the energies by 0.00 meV per spin, where those energies span 9.9 meV per spin.", "All of one atom's couplings add up to: Ru +10.6 meV. In such a sum each counts as positive where it favours this order. In the model, parallel spins lie 9.9 meV per spin above this order, with the structure held.", "In the model this order is stable against every small turn, so no spiral, canting or other order lies lower.", "The remaining notes are on the crystal's structure and ground state.", "The ground state leaves out spin–orbit coupling, which is strong on Ru, and can change or remove the moments, and with them the order and any gap."]}, "run_times": {"this_property": ["r²SCAN+rVV10 single point, 14 runs (spin-polarised): from 11 s (16 atoms, 48 k-points) to 61 s (32 atoms, 36 k-points) on 16 vCPUs, summing to 9.4 min.", "UppASD, classical Heisenberg Monte Carlo temperature scan with the model's ground state and spin waves (4 spins and 28 couplings per cell, supercells of some thousands of spins): 15 s on 16 vCPUs (Intel Xeon).", "Together these used 2.6 vCPU-hours."]}}